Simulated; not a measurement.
{"material": "amorphous Ti₆₂Bi₁₇Te₂₁ oxide", "nominal_atomic_percent": {"Bi": 5.83, "O": 65.69, "Te": 7.2, "Ti": 21.27}, "how_its_cells_were_made": "The learned potential PET-MAD-S 1.6 cooled 6 melts of about 99 atoms (starting temperature 3000 to 3300 K) at 65 to 73 K/ps, with its pressure corrected to DFT's, to 45% of their starting temperature, and then to 300 K in a few ps. VASP, in r²SCAN+rVV10 without spin, then relaxed each glass's atoms and volume at 0 K. Springs kept the hot anions from pairing. So fast a quench leaves more disorder than a real glass has, and the composition may really crystallise or unmix.", "cell": "Number 2 of 6. One cell's values scatter about the glass's.", "atoms_in_the_cell": {"Bi": 6, "O": 65, "Te": 7, "Ti": 21}, "structure": {"method": "A learned potential's quench, last relaxed in r²SCAN+rVV10 by our DFT code.", "cubic_cell_side_angstrom": 11.124, "positions_angstrom": {"Bi": [[5.44, 10.55, 2.67], [7.45, 5.57, 3.9], [8.09, 4.18, 0.33], [3.78, 3.75, 10.21], [8.18, 4.81, 7.24], [5.9, 8.91, 6.98]], "O": [[3.52, 11.0, 1.81], [9.08, 1.81, 6.05], [5.98, 5.27, 5.8], [4.19, 7.68, 6.09], [5.55, 6.93, 7.99], [2.78, 5.82, 9.93], [8.92, 1.14, 3.05], [10.53, 0.21, 0.67], [9.9, 7.83, 1.58], [4.63, 1.97, 0.35], [6.96, 9.23, 9.08], [0.81, 5.21, 2.75], [6.9, 1.28, 4.95], [2.06, 0.49, 7.28], [1.08, 9.44, 0.59], [8.54, 9.94, 1.44], [7.08, 1.43, 1.07], [7.02, 2.96, 9.96], [3.19, 3.74, 1.62], [10.51, 6.65, 4.57], [10.33, 10.68, 7.88], [1.72, 4.15, 8.26], [5.09, 4.62, 8.5], [1.79, 1.35, 0.79], [10.18, 4.32, 7.94], [7.05, 3.4, 3.65], [5.68, 10.39, 0.22], [2.19, 8.39, 2.73], [4.33, 1.76, 8.7], [9.48, 9.66, 5.23], [9.43, 5.07, 2.73], [8.34, 0.35, 10.12], [8.24, 6.78, 6.38], [5.49, 5.01, 0.03], [0.19, 0.58, 5.34], [7.78, 5.52, 9.51], [5.71, 7.42, 10.64], [5.17, 0.04, 6.73], [8.16, 7.96, 3.83], [4.74, 1.59, 3.18], [3.65, 6.55, 1.45], [9.62, 2.48, 0.57], [10.59, 2.8, 3.89], [5.4, 5.49, 2.8], [10.56, 7.85, 7.04], [1.01, 3.77, 10.82], [5.14, 2.61, 6.17], [3.92, 3.89, 4.23], [0.3, 1.43, 9.4], [4.37, 9.45, 4.15], [1.41, 9.11, 8.46], [2.56, 11.08, 9.69], [7.91, 10.82, 7.18], [4.46, 9.61, 8.55], [2.08, 1.87, 3.52], [0.76, 4.54, 5.7], [9.98, 5.29, 0.08], [7.5, 6.45, 1.5], [9.78, 9.13, 10.03], [6.04, 8.35, 2.02], [3.07, 6.4, 4.19], [1.69, 8.78, 5.6], [3.49, 8.95, 0.04], [8.96, 4.26, 5.16], [0.98, 6.64, 0.47]], "Te": [[0.46, 3.35, 7.12], [0.95, 5.44, 9.88], [0.37, 1.12, 3.58], [6.2, 1.31, 10.49], [4.49, 5.78, 6.79], [1.28, 7.79, 7.15], [6.52, 1.39, 6.82]], "Ti": [[5.27, 9.14, 10.19], [3.07, 8.24, 4.41], [7.99, 8.19, 2.1], [6.04, 5.85, 9.57], [3.29, 1.97, 2.0], [9.63, 11.1, 6.24], [2.48, 10.6, 0.35], [2.35, 7.8, 1.06], [3.73, 0.29, 8.09], [8.59, 2.45, 4.4], [10.57, 6.03, 1.58], [3.55, 5.15, 2.96], [5.57, 6.66, 1.32], [9.46, 7.78, 5.45], [10.84, 4.84, 4.12], [5.37, 2.83, 4.37], [0.23, 2.03, 11.06], [0.98, 10.99, 8.52], [8.57, 10.19, 8.99], [10.27, 9.45, 0.56], [8.81, 0.8, 1.26]]}}, "density": {"method": "The volume that VASP's r²SCAN+rVV10 gave after the learned potential's quench.", "known_error": "It was 4% from the measured density (root mean square) in 45 oxide glasses and dense films.", "g_per_cm3": 5.06}, "thermal_conductivity": {"method": "Calculated by the harmonic theory of Allen and Feldman, in r²SCAN+rVV10 without spin, by our plane-wave PAW DFT code. That relaxed the cell's atoms again at its volume, to 0.003 eV/Å, and found its force constants by perturbation theory, at 500 eV and Γ. They were interpolated to 4×4×4 wavevectors, with the long-ranged forces of the Born charges. A mode's diffusivity sums its couplings to the others by the heat flux, and we gave that sum's delta function a Gaussian's standard deviation of 1.1 meV, which is four spacings of the lower half of the modes. The modes have Bose–Einstein statistics, and the structure is frozen at every temperature. Anharmonicity, the long free paths of sound waves, any electrons' heat and a film's interfaces are left out.", "known_error": "It usually reads low, and it failed its check on films. For about 55 bulk oxide glasses at room temperature, it gave a median 0.8 of the measured value, and 0.65 to 1.1 for eight in ten. About a quarter of those were measured as diffusivities, which we multiplied by our own heat capacities. For 19 oxide and nitride films the median was 0.8 too, but that range was 0.5 to 1.6, and it predicted the changes between one laboratory's films no better than assuming none. In–Zn and In–Ga–Zn oxides read 0.45 to 0.75, and no oxide of Hf or Zr could be checked. Other temperatures are nearly unchecked, and the cold values can be much lower still, as Si₃N₄'s was at 100 K.", "at_300_k_w_per_m_k": 0.744, "along_x_y_and_z_at_300_k_w_per_m_k": [0.756, 0.738, 0.739], "by_temperature_w_per_m_k": {"100 K": 0.353, "150 K": 0.501, "200 K": 0.609, "250 K": 0.688, "300 K": 0.744, "400 K": 0.816, "500 K": 0.857, "600 K": 0.882}}, "dielectric_response": {"method": "Perturbation theory in r²SCAN+rVV10 by our DFT code, on a shifted 2×2×2 mesh, with the ions' part from the harmonic modes at Γ. One soft mode can dominate that part in a cell.", "known_error": "These weren't themselves checked against measurements. In 356 oxide cells both constants were a median 2% above those of a method in VASP, whose static constant erred by about 25% against measured oxides. That one was 1.6 to 1.8 times too high for five of nine films with much La or Zr, and only 0.4 to 0.6 of the four highest measured constants, those of Nb₂O₅, SrTa₂O₆, LaLuO₃ and a bismuth borate.", "electronic_dielectric_constant": 4.94, "static_dielectric_constant": 27.6, "mean_born_charges_e": {"Bi": 4.66, "O": -2.5, "Te": 4.16, "Ti": 5.02}}, "run_times": ["r²SCAN+rVV10 relaxation, perturbation theory with a field and Allen–Feldman sums in our DFT code (99 atoms): 695 s on 16 vCPUs (AMD EPYC)."]}